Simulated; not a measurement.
{"material": "KTaO₃/K₀.₅Na₀.₅Ta₀.₅Nb₀.₅O₃ on DyScO₃(001)", "family": "junctions of perovskite oxides", "design": {"substrate": "DyScO3", "face": "001", "first": "KTaO3", "second": "K0.5Na0.5Ta0.5Nb0.5O3"}, "junction": "KTaO₃/K₀.₅Na₀.₅Ta₀.₅Nb₀.₅O₃ on DyScO₃(001)", "structure": "perovskite", "substrate": "DyScO₃", "face": "(001)", "method": {"program": "dft", "version": "0.2.0 for most permittivities and relaxations of superlattices", "settings": "PAW at 520 eV. Each layer is relaxed in r²SCAN as a strained bulk crystal. Its band edges are those of a dielectric-dependent hybrid, which is PBE0 with its share of exact exchange set once to the inverse of the layer's electronic permittivity in r²SCAN. r²SCAN adds the shifts from a finer k-mesh and from spin–orbit coupling. The potentials at the atoms of an r²SCAN superlattice line up the two layers, whose middles are held while the interfaces relax, and the barriers are the mean of its two interfaces'."}, "check_against_measurements": {"summary": "The barrier for holes was compared with five measured junctions (Schafranek et al., 2011; Treske et al., 2015; Baniecki et al., 2017; Kim et al., 2019; Hoffmann et al., 2026), which are too few for a verdict. Two of the five are photoemission values that their authors think 0.3 and 0.4 eV too small, and two more junctions were left out since laboratories disagree. Its mean error was 0.58 eV in a value, more than the measured values' mean size of 0.34 eV, and 0.43 eV in a change between two junctions, which beats predicting no change (0.73 eV) only through one of the five. Two barriers calculated as 1.1 eV were measured as 0.16 and 0.30 eV, and one calculated as −0.54 eV as 0.15 eV. HSE06, which hadn't been chosen beforehand, did better on the same five, with 0.37 eV in a value and 0.16 eV in a change. The barrier for electrons did worse than predicting no change, with a mean error of 1.2 eV on six junctions, whose values were derived from valence offsets and gaps, or from tunnelling fits that their authors call underestimates (Kim et al., 2017 and 2019; Cho et al., 2021). Alloys and the gaps are unchecked.", "properties": {"barrier for holes": {"bar": "missed, with too few cases, an error in a change of 0.43 eV, against a bar of 0.35 and 0.73 for predicting no change, and an error in a value of 0.58 eV, against a bar of 0.17", "least_change_taken_as_resolved": "0.75 eV"}}, "failed": {"barrier for electrons": "an error in a change of 0.83 eV, against a bar of 0.13 and 0.27 for predicting no change"}}, "warnings": "An alloy is one small ordered cell, the interfaces are undoped, and the atoms don't vibrate. Whether a layer could be grown, or would relax its strain, separate or take another structure, is untested. Each bulk layer keeps a centre of inversion, so a ferroelectric is calculated unpolarised. The superlattice's free planes can polarise. In five junctions with a titanate, barring their moves in the plane changed the r²SCAN line-up by up to 0.05 eV. Relaxed in the DFT code's r²SCAN, eleven alloys' lattice constants lay from 0.1% below to 0.8% above the interpolated ones, so an alloy's strains can be out by that much. Two B cations in equal amounts are in rock-salt order, whose gap may be far from a random alloy's. The layers share an AO plane at one interface and a BO₂ plane at the other, and the barriers are the mean of the two. Those planes leave no charge even where the cations' valences differ, so any electron gas is left out.", "definitions": "The barrier for electrons is the second layer's conduction edge less the first's, and that for holes is the first's valence edge less the second's. Of the four methods, the last is the result, and the only one that the check against measurements speaks of. The substrate only sets the lattice in the plane. Strain is positive under tension, against a lattice that in an alloy is interpolated linearly between calculated ones.", "barriers_from_the_first_layer_into_the_second_eV": {"r²SCAN": {"electrons": -0.259, "holes": -0.048}, "HSE06": {"electrons": -0.286, "holes": -0.056}, "dielectric-dependent hybrid": {"electrons": -0.311, "holes": -0.119}, "that hybrid with spin–orbit coupling": {"electrons": -0.24, "holes": -0.117}}, "calculated_alignment": "straddling (type I)", "layers": [{"material": "KTaO₃", "is_an_ordered_model_of_an_alloy": false, "strains_along_the_cell_vectors_in_the_plane_percent": [-1.35, -1.35], "principal_strains_in_the_plane_percent": [-1.35, -1.35], "strain_along_the_growth_percent": 0.5, "mean_bonds_A": {"Ta–O": 1.98}, "mean_B_O_B_angles_degrees": {"in the plane": 179.9, "across the plane": 180.0}, "electronic_permittivity_r2scan": 4.88, "share_of_exact_exchange": 0.205, "orbitals_of_the_edges_r2scan": {"valence": {"O 2p": 1.0}, "conduction": {"Ta 5d": 1.0}}, "gap_eV": {"r²SCAN": 2.662, "HSE06": 3.62, "dielectric-dependent hybrid": 3.97, "that hybrid with spin–orbit coupling": 3.824}, "structure_before_relaxing_A": {"symbols": ["O", "O", "O", "O", "O", "O", "O", "O", "O", "O", "O", "O", "Ta", "Ta", "Ta", "Ta", "K", "K", "K", "K"], "cell": [[5.567, 0.0, 0.0], [0.0, 5.567, 0.0], [0.0, 0.0, 8.045188]], "positions": [[1.252575, 1.530925, -0.20114], [4.036075, 1.252575, 0.20114], [1.530925, 4.314425, -0.20114], [4.314425, 4.036075, 0.20114], [0.278336, 0.0, 2.011297], [2.505164, 2.7835, 2.011297], [1.252575, 1.530925, 4.223734], [4.036075, 1.252575, 3.821454], [1.530925, 4.314425, 4.223734], [4.314425, 4.036075, 3.821454], [-0.278336, 0.0, 6.033891], [3.061836, 2.7835, 6.033891], [0.0, 0.0, 0.0], [2.7835, 2.7835, 0.0], [0.0, 0.0, 4.022594], [2.7835, 2.7835, 4.022594], [2.7835, 0.0, 2.011297], [0.0, 2.7835, 2.011297], [2.7835, 0.0, 6.033891], [0.0, 2.7835, 6.033891]]}, "structure_after_relaxing_A": {"symbols": ["O", "O", "O", "O", "O", "O", "O", "O", "O", "O", "O", "O", "Ta", "Ta", "Ta", "Ta", "K", "K", "K", "K"], "cell": [[5.567, 0.0, 0.0], [0.0, 5.567, 0.0], [0.0, 0.0, 8.019799]], "positions": [[1.390608, 1.39288, 8.0192], [4.174108, 1.39062, 0.000599], [1.392892, 4.17638, 8.0192], [4.176392, 4.17412, 0.000599], [0.000691, 0.000161, 2.00495], [2.782809, 2.783661, 2.00495], [1.390608, 1.39288, 4.010499], [4.174108, 1.39062, 4.0093], [1.392892, 4.17638, 4.010499], [4.176392, 4.17412, 4.0093], [5.566309, -0.000161, 6.014849], [2.784191, 2.783339, 6.014849], [0.0, -0.0, 0.0], [2.7835, 2.7835, 0.0], [0.0, -0.0, 4.009899], [2.7835, 2.7835, 4.009899], [2.783471, -7e-06, 2.00495], [2.9e-05, 2.783493, 2.00495], [2.783529, 7e-06, 6.014849], [-2.9e-05, 2.783507, 6.014849]]}}, {"material": "K₀.₅Na₀.₅Ta₀.₅Nb₀.₅O₃", "is_an_ordered_model_of_an_alloy": true, "strains_along_the_cell_vectors_in_the_plane_percent": [-0.04, -0.04], "principal_strains_in_the_plane_percent": [-0.04, -0.04], "strain_along_the_growth_percent": 1.01, "mean_bonds_A": {"Ta–O": 1.977, "Nb–O": 1.979}, "mean_B_O_B_angles_degrees": {"in the plane": 173.9, "across the plane": 174.8}, "electronic_permittivity_r2scan": 5.15, "share_of_exact_exchange": 0.194, "orbitals_of_the_edges_r2scan": {"valence": {"O 2p": 0.997}, "conduction": {"O 2p": 0.008, "Ta 5d": 0.425, "Nb 4d": 0.567}}, "gap_eV": {"r²SCAN": 2.355, "HSE06": 3.278, "dielectric-dependent hybrid": 3.54, "that hybrid with spin–orbit coupling": 3.467}, "structure_before_relaxing_A": {"symbols": ["O", "O", "O", "O", "O", "O", "O", "O", "O", "O", "O", "O", "Ta", "Nb", "Nb", "Ta", "K", "Na", "K", "Na"], "cell": [[5.567, 0.0, 0.0], [0.0, 5.567, 0.0], [0.0, 0.0, 7.877698]], "positions": [[1.252575, 1.530925, -0.196936], [4.036075, 1.252575, 0.196936], [1.530925, 4.314425, -0.196936], [4.314425, 4.036075, 0.196936], [0.278359, 0.0, 1.969424], [2.505141, 2.7835, 1.969424], [1.252575, 1.530925, 4.135785], [4.036075, 1.252575, 3.741912], [1.530925, 4.314425, 4.135785], [4.314425, 4.036075, 3.741912], [-0.278359, 0.0, 5.908273], [3.061859, 2.7835, 5.908273], [0.0, 0.0, 0.0], [2.7835, 2.7835, 0.0], [0.0, 0.0, 3.938849], [2.7835, 2.7835, 3.938849], [2.7835, 0.0, 1.969424], [0.0, 2.7835, 1.969424], [2.7835, 0.0, 5.908273], [0.0, 2.7835, 5.908273]]}, "structure_after_relaxing_A": {"symbols": ["O", "O", "O", "O", "O", "O", "O", "O", "O", "O", "O", "O", "Ta", "Nb", "Nb", "Ta", "K", "Na", "K", "Na"], "cell": [[5.567, 0.0, 0.0], [0.0, 5.567, 0.0], [2.2e-05, -0.000243, 7.955672]], "positions": [[1.316681, 1.465976, 7.865409], [4.125513, 1.342274, -0.000755], [1.441509, 4.224483, 7.956427], [4.250341, 4.100781, 0.090264], [0.050015, 0.075371, 1.986466], [2.708352, 2.732617, 1.991313], [1.317327, 1.466672, 4.068136], [4.12564, 1.34173, 3.978352], [1.441383, 4.225027, 3.97732], [4.249696, 4.100085, 3.887536], [5.517008, -0.075614, 5.969207], [2.85867, 2.83414, 5.964359], [-0.0, -0.0, -0.0], [2.7835, 2.7835, -0.0], [1.1e-05, -0.000122, 3.977836], [2.783511, 2.783378, 3.977836], [2.791312, -0.007657, 1.988984], [0.012634, 2.770215, 1.989276], [2.775711, 0.007414, 5.966688], [-0.012611, 2.796542, 5.966396]]}}], "superlattice": {"thicknesses_A": {"K₀.₅Na₀.₅Ta₀.₅Nb₀.₅O₃": 21.9, "KTaO₃": 26.1}, "atoms_held": [1, 3, 6, 8, 11, 14, 17, 20, 23, 26, 29, 31, 34, 36, 39, 42, 45, 48, 51, 53, 56, 59, 63, 66, 70, 73, 76, 79, 82, 85, 89, 92, 95, 98, 102, 105, 108, 111, 115, 118], "structure_before_relaxing_A": {"symbols": ["O", "O", "O", "O", "O", "O", "O", "O", "O", "O", "O", "O", "O", "O", "O", "O", "O", "O", "O", "O", "O", "O", "O", "O", "O", "O", "O", "O", "O", "O", "O", "O", "O", "Ta", "Ta", "Ta", "Nb", "Nb", "Nb", "Nb", "Nb", "Ta", "Ta", "Ta", "K", "K", "K", "Na", "Na", "Na", "K", "K", "Na", "Na", "Na", "O", "O", "O", "O", "O", "O", "O", "O", "O", "O", "O", "O", "O", "O", "O", "O", "O", "O", "O", "O", "O", "O", "O", "O", "O", "O", "O", "O", "O", "O", "O", "O", "O", "O", "O", "O", "O", "O", "O", "Ta", "Ta", "Ta", "Ta", "Ta", "Ta", "Ta", "Ta", "Ta", "Ta", "Ta", "Ta", "Ta", "K", "K", "K", "K", "K", "K", "K", "K", "K", "K", "K", "K", "K"], "cell": [[5.567, 0.0, 0.0], [0.0, 5.567, 0.0], [6e-05, -0.000668, 47.942445]], "positions": [[1.316719, 1.465551, 47.852182], [1.316681, 1.465976, 7.865409], [1.316703, 1.465733, 15.821081], [4.125535, 1.342031, 7.954917], [4.125557, 1.341788, 15.910589], [1.441487, 4.224726, 0.000755], [1.441509, 4.224483, 7.956427], [1.441531, 4.22424, 15.912099], [4.250363, 4.100538, 8.045936], [4.250385, 4.100295, 16.001608], [0.050015, 0.075371, 1.986466], [0.050037, 0.075128, 9.942138], [0.050059, 0.074885, 17.89781], [2.708352, 2.732617, 1.991313], [2.708374, 2.732374, 9.946985], [2.708396, 2.732131, 17.902657], [1.317327, 1.466672, 4.068136], [1.317349, 1.466429, 12.023808], [1.317371, 1.466186, 19.97948], [4.12564, 1.34173, 3.978352], [4.125662, 1.341487, 11.934024], [4.125684, 1.341244, 19.889696], [1.441383, 4.225027, 3.97732], [1.441405, 4.224784, 11.932992], [1.441427, 4.224541, 19.888664], [4.249696, 4.100085, 3.887536], [4.249718, 4.099842, 11.843208], [4.24974, 4.099599, 19.79888], [5.517008, 5.491386, 5.969207], [5.51703, 5.491143, 13.924879], [2.85867, 2.83414, 5.964359], [2.858692, 2.833897, 13.920031], [2.858714, 2.833654, 21.875703], [-0.0, 0.0, -0.0], [2.2e-05, 5.566757, 7.955672], [4.4e-05, 5.566514, 15.911344], [2.783522, 2.783257, 7.955672], [2.783544, 2.783014, 15.911344], [1.1e-05, 5.566878, 3.977836], [3.3e-05, 5.566635, 11.933508], [5.5e-05, 5.566392, 19.88918], [2.783511, 2.783378, 3.977836], [2.783533, 2.783135, 11.933508], [2.783555, 2.782892, 19.88918], [2.791312, 5.559343, 1.988984], [2.791334, 5.5591, 9.944656], [2.791356, 5.558857, 17.900328], [0.012634, 2.770215, 1.989276], [0.012656, 2.769972, 9.944948], [0.012678, 2.769729, 17.90062], [2.775711, 0.007414, 5.966688], [2.775733, 0.007171, 13.92236], [5.554389, 2.796542, 5.966396], [5.554411, 2.796299, 13.922068], [5.554433, 2.796056, 21.87774], [1.390668, 1.392212, 23.882449], [1.390668, 1.392212, 31.902248], [1.390668, 1.392212, 39.922047], [4.174169, 1.389952, 23.883647], [4.174169, 1.389952, 31.903446], [4.174169, 1.389952, 39.923245], [4.174108, 1.39062, 0.000599], [1.392952, 4.175712, 23.882449], [1.392952, 4.175712, 31.902248], [1.392952, 4.175712, 39.922047], [4.176452, 4.173452, 23.883647], [4.176452, 4.173452, 31.903446], [4.176452, 4.173452, 39.923245], [4.176392, 4.17412, 0.000599], [0.000752, 5.566493, 25.887998], [0.000752, 5.566493, 33.907797], [0.000752, -0.000507, 41.927596], [2.78287, 2.782993, 25.887998], [2.78287, 2.782993, 33.907797], [2.78287, 2.782993, 41.927596], [1.390668, 1.392212, 27.893547], [1.390668, 1.392212, 35.913346], [1.390668, 1.392212, 43.933145], [4.174169, 1.389952, 27.892348], [4.174169, 1.389952, 35.912147], [4.174169, 1.389952, 43.931946], [1.392952, 4.175712, 27.893547], [1.392952, 4.175712, 35.913346], [1.392952, 4.175712, 43.933145], [4.176452, 4.173452, 27.892348], [4.176452, 4.173452, 35.912147], [4.176452, 4.173452, 43.931946], [5.56637, 5.566171, 21.878098], [5.56637, 5.566171, 29.897897], [5.56637, 5.566171, 37.917696], [5.56637, 5.566171, 45.937495], [2.784252, 2.782671, 29.897897], [2.784252, 2.782671, 37.917696], [2.784252, 2.782671, 45.937495], [6.1e-05, 5.566332, 23.883048], [6.1e-05, 5.566332, 31.902847], [6.1e-05, 5.566332, 39.922646], [2.78356, 2.782832, 23.883048], [2.78356, 2.782832, 31.902847], [2.78356, 2.782832, 39.922646], [2.7835, 2.7835, 0.0], [6.1e-05, 5.566332, 27.892947], [6.1e-05, 5.566332, 35.912746], [6.1e-05, 5.566332, 43.932545], [2.78356, 2.782832, 27.892947], [2.78356, 2.782832, 35.912746], [2.78356, 2.782832, 43.932545], [2.783532, 5.566325, 25.887998], [2.783532, 5.566325, 33.907797], [2.783532, 5.566325, 41.927596], [9e-05, 2.782825, 25.887998], [9e-05, 2.782825, 33.907797], [9e-05, 2.782825, 41.927596], [2.783589, 5.566339, 21.878098], [2.783589, 5.566339, 29.897897], [2.783589, 5.566339, 37.917696], [2.783589, 5.566339, 45.937495], [5.567032, 2.782839, 29.897897], [5.567032, 2.782839, 37.917696], [5.567032, 2.782839, 45.937495]]}, "structure_after_relaxing_A": {"symbols": ["O", "O", "O", "O", "O", "O", "O", "O", "O", "O", "O", "O", "O", "O", "O", "O", "O", "O", "O", "O", "O", "O", "O", "O", "O", "O", "O", "O", "O", "O", "O", "O", "O", "Ta", "Ta", "Ta", "Nb", "Nb", "Nb", "Nb", "Nb", "Ta", "Ta", "Ta", "K", "K", "K", "Na", "Na", "Na", "K", "K", "Na", "Na", "Na", "O", "O", "O", "O", "O", "O", "O", "O", "O", "O", "O", "O", "O", "O", "O", "O", "O", "O", "O", "O", "O", "O", "O", "O", "O", "O", "O", "O", "O", "O", "O", "O", "O", "O", "O", "O", "O", "O", "O", "Ta", "Ta", "Ta", "Ta", "Ta", "Ta", "Ta", "Ta", "Ta", "Ta", "Ta", "Ta", "Ta", "K", "K", "K", "K", "K", "K", "K", "K", "K", "K", "K", "K", "K"], "cell": [[5.567, 0.0, 0.0], [0.0, 5.567, 0.0], [6e-05, -0.000668, 47.942445]], "positions": [[1.388734, 1.394941, 47.92982], [1.316681, 1.465976, 7.865409], [1.318919, 1.463772, 15.836185], [4.125535, 1.342031, 7.954917], [4.127299, 1.342109, 15.912007], [1.386548, 4.169915, 0.011209], [1.441509, 4.224483, 7.956427], [1.441438, 4.222406, 15.913088], [4.250363, 4.100538, 8.045936], [4.249663, 4.100804, 15.990328], [0.024259, 0.035428, 1.987143], [0.050037, 0.075128, 9.942138], [0.035171, 0.05376, 17.900908], [2.748894, 2.759385, 1.989898], [2.708374, 2.732374, 9.946985], [2.731646, 2.747724, 17.906793], [1.318847, 1.465265, 4.037806], [1.317349, 1.466429, 12.023808], [1.320279, 1.463776, 19.943786], [4.128129, 1.340204, 3.977558], [4.125662, 1.341487, 11.934024], [4.130318, 1.349033, 19.895337], [1.443785, 4.223183, 3.977928], [1.441405, 4.224784, 11.932992], [1.435287, 4.221197, 19.894396], [4.252982, 4.096965, 3.917421], [4.249718, 4.099842, 11.843208], [4.24298, 4.106805, 19.845431], [5.52482, 5.501944, 5.969312], [5.51703, 5.491143, 13.924879], [2.848057, 2.825604, 5.963781], [2.858692, 2.833897, 13.920031], [2.811056, 2.802966, 21.88418], [0.003007, -0.002097, 0.000555], [2.2e-05, 5.566757, 7.955672], [-0.000417, 5.56457, 15.913367], [2.783522, 2.783257, 7.955672], [2.785706, 2.783775, 15.913343], [7.1e-05, 5.562285, 3.977527], [3.3e-05, 5.566635, 11.933508], [-0.00023, 5.567934, 19.896194], [2.78702, 2.782939, 3.976979], [2.783533, 2.783135, 11.933508], [2.780019, 2.781862, 19.896149], [2.787455, 5.562419, 1.990826], [2.791334, 5.5591, 9.944656], [2.788342, 5.56072, 17.904647], [0.006148, 2.769398, 2.012342], [0.012656, 2.769972, 9.944948], [0.007243, 2.770546, 17.900599], [2.777419, 0.005743, 5.966337], [2.775733, 0.007171, 13.92236], [5.557546, 2.790456, 5.968752], [5.554411, 2.796299, 13.922068], [5.562302, 2.784643, 21.861309], [1.386392, 1.397017, 23.844715], [1.390668, 1.392212, 31.902248], [1.391748, 1.391113, 39.921247], [4.183581, 1.399541, 23.863441], [4.174169, 1.389952, 31.903446], [4.17526, 1.391187, 39.922672], [4.182329, 1.399295, 0.011904], [1.385028, 4.167717, 23.864581], [1.392952, 4.175712, 31.902248], [1.391699, 4.174604, 39.922126], [4.176635, 4.173559, 23.883734], [4.176452, 4.173452, 31.903446], [4.175179, 4.174669, 39.923574], [4.181962, 4.168932, 0.03566], [0.006308, 5.571757, 25.883439], [0.000752, 5.566493, 33.907797], [0.001532, 0.000911, 41.927194], [2.778581, 2.776442, 25.882263], [2.78287, 2.782993, 33.907797], [2.781732, 2.781525, 41.927279], [1.392094, 1.390985, 27.893123], [1.390668, 1.392212, 35.913346], [1.391545, 1.391353, 43.937836], [4.17537, 1.390755, 27.888889], [4.174169, 1.389952, 35.912147], [4.174648, 1.390791, 43.932362], [1.392371, 4.174577, 27.888965], [1.392952, 4.175712, 35.913346], [1.392121, 4.175072, 43.932683], [4.175475, 4.174431, 27.884766], [4.176452, 4.173452, 35.912147], [4.175326, 4.174384, 43.927384], [5.548339, 5.538754, 21.886445], [5.565996, 5.56535, 29.895922], [5.56637, 5.566171, 37.917696], [5.559317, 5.559937, 45.936304], [2.785059, 2.783697, 29.895784], [2.784252, 2.782671, 37.917696], [2.790273, 2.79041, 45.937312], [-0.001962, 5.564541, 23.876418], [6.1e-05, 5.566332, 31.902847], [4e-05, 5.566504, 39.922771], [2.783886, 2.78379, 23.8758], [2.78356, 2.782832, 31.902847], [2.783388, 2.782792, 39.922765], [2.783383, 2.778735, 0.000456], [0.000611, 5.566482, 27.889908], [6.1e-05, 5.566332, 35.912746], [-0.000536, 5.566004, 43.932461], [2.783458, 2.782239, 27.889831], [2.78356, 2.782832, 35.912746], [2.78381, 2.783323, 43.932342], [2.783105, 5.565927, 25.879384], [2.783532, 5.566325, 33.907797], [2.783412, 5.566407, 41.927761], [-0.000178, 2.782464, 25.877122], [9e-05, 2.782825, 33.907797], [-8.8e-05, 2.782909, 41.927933], [2.780902, 5.568617, 21.882432], [2.783755, 5.566155, 29.895672], [2.783589, 5.566339, 37.917696], [2.784039, 5.565299, 45.940242], [5.56717, 2.782847, 29.895516], [5.567032, 2.782839, 37.917696], [5.567531, 2.781734, 45.942587]]}}, "run_times": ["r²SCAN relaxation of a strained layer in the DFT code, 4 runs (20 atoms): 28 to 115 s each on 16 vCPUs (Intel Xeon).", "r²SCAN bands and permittivity of a strained layer in the DFT code, 2 runs (20 atoms): 91 to 155 s each on 16 vCPUs (Intel Xeon).", "r²SCAN, HSE06, dielectric-dependent hybrid and spin–orbit levels of a strained layer in the DFT code, 2 runs (20 atoms): 88 to 142 s each on 16 vCPUs (AMD EPYC, Intel Xeon).", "r²SCAN relaxation of the superlattice (120 atoms): 352 s on 16 vCPUs (Intel Xeon)."]}